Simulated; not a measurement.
{"material": "amorphous Zr₀.₆Ti₀.₄O₂ on GaN", "family": "amorphous insulators on GaN and silicon carbide", "design": {"channel": "GaN", "host": "Zr", "guest": "Ti", "share": 0.4, "nitrogen": 0}, "what": "one periodic stack of amorphous Zr₀.₆Ti₀.₄O₂ and GaN(0001), with two interfaces", "formula": "Ga120Ti14Zr21H18N120O79", "method": "Quenched from the melt with the learned potential PET-MAD, and partly relaxed in r²SCAN with the channel's inner planes held. The barriers use this stack's line-up, HSE06 edges for the channel, and dielectric-dependent PBE0 edges for the vibrating glass. The channel is two mirrored halves, whose backs are capped with hydrogen and face each other across a gap.", "check_against_measurements": {"summary": "Barriers for holes were compared with 18 photoemission values from three groups, mostly of simple oxides on GaN. A change of insulator within one group's values was 0.63 eV off, against 1.03 eV for predicting no change, but among the metal oxides alone it was hardly better than predicting no change. Barriers for electrons failed the same check (1.6 eV off, no better than no change), and oxynitrides, the interface's own dipole and the other properties are unchecked.", "properties": {"barrier for holes": {"bar": "missed, with an error in a change of 0.63 eV, where 0.5 was allowed and predicting no change gives 1.03", "least_change_taken_as_resolved": "0.65 eV"}}, "failed": {"barrier for electrons": "an error in a change of 1.63 eV, against a bar of 0.50 and 1.60 for predicting no change"}}, "known_limit": "Against 12 measured cases on GaN and SiC, ten of this method's conduction edges were within about 0.8 eV, as often high as low. MgO's was about 3 eV too low, and that of an oxide of Al and Ti 1.5 eV too high. So a change in the barrier for electrons between insulators was no better than predicting none.", "caveats": ["By our own rule, a cell is partly crystallised if its cations' strongest Bragg peak is over half a perfect crystal's. Glassy ones have 0.15 to 0.4 of it, and some lie between.", "The hybrid's gaps of these glasses can miss those of real films by about 2 eV either way. Silica's is 9.9 eV against a measured 8.9 (Afanas'ev and Stesmans, 2000), and MgO's barriers on GaN are 2.3 eV for holes and 0.1 for electrons, against a measured 1.2 and 2.8 (Supardan and colleagues, 2019)."], "against_photoemission": "This very pair wasn't compared. In the check's ZrO₂ on GaN, the insulator's conduction edge over the channel's valence edge is 0.32 eV below one group's measured value, and the barrier for holes is 0.75 eV above one group's measured value. This design may miss by another amount.", "quench_ps": 13.8, "partly_crystallised": false, "strongest_bragg_peak_of_the_cations": 0.326, "barriers_ev": {"electrons": 0.689, "holes": 1.142}, "r2scan_gap_at_one_k_point_ev": 2.033, "largest_force_left_ev_angstrom": 0.17, "structure_from_learned_potential": {"lattice_angstrom": [[9.567, 5.524, 0.0], [-9.567, 5.524, 0.0], [0.0, 0.0, 44.959]], "sites_fractional": [["Ga", 0.0007, 0.5076, 0.6248], ["Ga", 0.1719, 0.8354, 0.624], ["Ga", 0.0038, 0.004, 0.6234], ["Ga", 0.1707, 0.3376, 0.6242], ["Ga", 0.3361, 0.667, 0.6239], ["Ga", 0.3361, 0.1701, 0.6258], ["Ga", 0.5027, 0.5039, 0.6249], ["Ga", 0.669, 0.8331, 0.6253], ["Ga", 0.5002, 0.9969, 0.6213], ["Ga", 0.6707, 0.3346, 0.6226], ["Ga", 0.8349, 0.6686, 0.622], ["Ga", 0.831, 0.1649, 0.6245], ["N", 0.1709, 0.6694, 0.6099], ["N", 0.3356, 0.0039, 0.6096], ["N", 0.1705, 0.1709, 0.6099], ["N", 0.3359, 0.5005, 0.6093], ["N", 0.5032, 0.8308, 0.6092], ["N", 0.5023, 0.3363, 0.611], ["N", 0.6674, 0.6683, 0.6095], ["N", 0.8349, 0.9995, 0.61], ["N", 0.6665, 0.1655, 0.6089], ["N", 0.8346, 0.5031, 0.6082], ["N", 0.0047, 0.8361, 0.6098], ["N", 0.9999, 0.3358, 0.6121], ["Ga", 0.1673, 0.6671, 0.5665], ["Ga", 0.3332, 0.0008, 0.5663], ["Ga", 0.1676, 0.1674, 0.5666], ["Ga", 0.3339, 0.5, 0.5663], ["Ga", 0.5005, 0.8322, 0.5661], ["Ga", 0.5, 0.3338, 0.567], ["Ga", 0.6662, 0.6669, 0.5663], ["Ga", 0.8331, 0.9993, 0.5666], ["Ga", 0.6669, 0.1666, 0.5659], ["Ga", 0.8337, 0.5005, 0.5657], ["Ga", 0.0009, 0.8338, 0.5663], ["Ga", 0.0, 0.3338, 0.5673], ["N", 0.0, 0.5, 0.5521], ["N", 0.1667, 0.8333, 0.5521], ["N", 0.0, 0.0, 0.5521], ["N", 0.1667, 0.3333, 0.5521], ["N", 0.3333, 0.6667, 0.5521], ["N", 0.3333, 0.1667, 0.5521], ["N", 0.5, 0.5, 0.5521], ["N", 0.6667, 0.8333, 0.5521], ["N", 0.5, 0.0, 0.5521], ["N", 0.6667, 0.3333, 0.5521], ["N", 0.8333, 0.6667, 0.5521], ["N", 0.8333, 0.1667, 0.5521], ["Ga", 0.0, 0.5, 0.5085], ["Ga", 0.1667, 0.8333, 0.5085], ["Ga", 0.0, 0.0, 0.5085], ["Ga", 0.1667, 0.3333, 0.5085], ["Ga", 0.3333, 0.6667, 0.5085], ["Ga", 0.3333, 0.1667, 0.5085], ["Ga", 0.5, 0.5, 0.5085], ["Ga", 0.6667, 0.8333, 0.5085], ["Ga", 0.5, 0.0, 0.5085], ["Ga", 0.6667, 0.3333, 0.5085], ["Ga", 0.8333, 0.6667, 0.5085], ["Ga", 0.8333, 0.1667, 0.5085], ["N", 0.1667, 0.6667, 0.4943], ["N", 0.3333, 1.0, 0.4943], ["N", 0.1667, 0.1667, 0.4943], ["N", 0.3333, 0.5, 0.4943], ["N", 0.5, 0.8333, 0.4943], ["N", 0.5, 0.3333, 0.4943], ["N", 0.6667, 0.6667, 0.4943], ["N", 0.8333, 1.0, 0.4943], ["N", 0.6667, 0.1667, 0.4943], ["N", 0.8333, 0.5, 0.4943], ["N", 0.0, 0.8333, 0.4943], ["N", 1.0, 0.3333, 0.4943], ["Ga", 0.1667, 0.6667, 0.4508], ["Ga", 0.3333, 1.0, 0.4508], ["Ga", 0.1667, 0.1667, 0.4508], ["Ga", 0.3333, 0.5, 0.4508], ["Ga", 0.5, 0.8333, 0.4508], ["Ga", 0.5, 0.3333, 0.4508], ["Ga", 0.6667, 0.6667, 0.4508], ["Ga", 0.8333, 1.0, 0.4508], ["Ga", 0.6667, 0.1667, 0.4508], ["Ga", 0.8333, 0.5, 0.4508], ["Ga", 0.0, 0.8333, 0.4508], ["Ga", 1.0, 0.3333, 0.4508], ["N", 0.0, 0.5, 0.4365], ["N", 0.1667, 0.8333, 0.4365], ["N", 0.0, 0.0, 0.4365], ["N", 0.1667, 0.3333, 0.4365], ["N", 0.3333, 0.6667, 0.4365], ["N", 0.3333, 0.1667, 0.4365], ["N", 0.5, 0.5, 0.4365], ["N", 0.6667, 0.8333, 0.4365], ["N", 0.5, 0.0, 0.4365], ["N", 0.6667, 0.3333, 0.4365], ["N", 0.8333, 0.6667, 0.4365], ["N", 0.8333, 0.1667, 0.4365], ["Ga", 0.0, 0.5, 0.393], ["Ga", 0.1667, 0.8333, 0.393], ["Ga", 0.0, 0.0, 0.393], ["Ga", 0.1667, 0.3333, 0.393], ["Ga", 0.3333, 0.6667, 0.393], ["Ga", 0.3333, 0.1667, 0.393], ["Ga", 0.5, 0.5, 0.393], ["Ga", 0.6667, 0.8333, 0.393], ["Ga", 0.5, 0.0, 0.393], ["Ga", 0.6667, 0.3333, 0.393], ["Ga", 0.8333, 0.6667, 0.393], ["Ga", 0.8333, 0.1667, 0.393], ["N", 0.1667, 0.6667, 0.3788], ["N", 0.3333, 1.0, 0.3788], ["N", 0.1667, 0.1667, 0.3788], ["N", 0.3333, 0.5, 0.3788], ["N", 0.5, 0.8333, 0.3788], ["N", 0.5, 0.3333, 0.3788], ["N", 0.6667, 0.6667, 0.3788], ["N", 0.8333, 1.0, 0.3788], ["N", 0.6667, 0.1667, 0.3788], ["N", 0.8333, 0.5, 0.3788], ["N", 0.0, 0.8333, 0.3788], ["N", 1.0, 0.3333, 0.3788], ["H", 0.3333, 1.0, 0.3561], ["H", 0.1667, 0.1667, 0.3561], ["H", 0.3333, 0.5, 0.3561], ["H", 0.5, 0.8333, 0.3561], ["H", 0.6667, 0.6667, 0.3561], ["H", 0.6667, 0.1667, 0.3561], ["H", 0.8333, 0.5, 0.3561], ["H", 0.0, 0.8333, 0.3561], ["H", 1.0, 0.3333, 0.3561], ["Ga", 0.9969, 0.4942, 0.0004], ["Ga", 0.1646, 0.8309, 0.0008], ["Ga", 0.0015, 0.999, 0.9989], ["Ga", 0.1672, 0.3375, 0.9987], ["Ga", 0.3371, 0.6684, 0.0], ["Ga", 0.3321, 0.1656, 0.9996], ["Ga", 0.4978, 0.5006, 0.0011], ["Ga", 0.6693, 0.8322, 0.001], ["Ga", 0.5027, 0.9994, 0.9978], ["Ga", 0.664, 0.3356, 0.9993], ["Ga", 0.8346, 0.67, 0.9984], ["Ga", 0.8363, 0.1676, 0.9996], ["N", 0.1667, 0.6643, 0.0136], ["N", 0.3349, 0.9995, 0.0129], ["N", 0.1664, 0.1688, 0.0127], ["N", 0.332, 0.5006, 0.0148], ["N", 0.5029, 0.8347, 0.0143], ["N", 0.4961, 0.3316, 0.0147], ["N", 0.6668, 0.6645, 0.0143], ["N", 0.8358, 0.0005, 0.0139], ["N", 0.6679, 0.1689, 0.0126], ["N", 0.8323, 0.5017, 0.0131], ["N", 1.0, 0.8334, 0.0147], ["N", 0.0008, 0.3322, 0.015], ["Ga", 0.1668, 0.6661, 0.0574], ["Ga", 0.3341, 0.0002, 0.0571], ["Ga", 0.1666, 0.1672, 0.0569], ["Ga", 0.3328, 0.4998, 0.0578], ["Ga", 0.5004, 0.8336, 0.0576], ["Ga", 0.4994, 0.3329, 0.0578], ["Ga", 0.667, 0.6662, 0.0577], ["Ga", 0.8342, 0.0004, 0.0574], ["Ga", 0.6668, 0.1669, 0.0568], ["Ga", 0.8331, 0.5006, 0.0571], ["Ga", 0.9996, 0.8332, 0.0577], ["Ga", 0.0005, 0.3332, 0.0578], ["N", 0.0, 0.5, 0.072], ["N", 0.1667, 0.8333, 0.072], ["N", 0.0, 0.0, 0.072], ["N", 0.1667, 0.3333, 0.072], ["N", 0.3333, 0.6667, 0.072], ["N", 0.3333, 0.1667, 0.072], ["N", 0.5, 0.5, 0.072], ["N", 0.6667, 0.8333, 0.072], ["N", 0.5, 0.0, 0.072], ["N", 0.6667, 0.3333, 0.072], ["N", 0.8333, 0.6667, 0.072], ["N", 0.8333, 0.1667, 0.072], ["Ga", 0.0, 0.5, 0.1155], ["Ga", 0.1667, 0.8333, 0.1155], ["Ga", 0.0, 0.0, 0.1155], ["Ga", 0.1667, 0.3333, 0.1155], ["Ga", 0.3333, 0.6667, 0.1155], ["Ga", 0.3333, 0.1667, 0.1155], ["Ga", 0.5, 0.5, 0.1155], ["Ga", 0.6667, 0.8333, 0.1155], ["Ga", 0.5, 0.0, 0.1155], ["Ga", 0.6667, 0.3333, 0.1155], ["Ga", 0.8333, 0.6667, 0.1155], ["Ga", 0.8333, 0.1667, 0.1155], ["N", 0.1667, 0.6667, 0.1298], ["N", 0.3333, 1.0, 0.1298], ["N", 0.1667, 0.1667, 0.1298], ["N", 0.3333, 0.5, 0.1298], ["N", 0.5, 0.8333, 0.1298], ["N", 0.5, 0.3333, 0.1298], ["N", 0.6667, 0.6667, 0.1298], ["N", 0.8333, 1.0, 0.1298], ["N", 0.6667, 0.1667, 0.1298], ["N", 0.8333, 0.5, 0.1298], ["N", 0.0, 0.8333, 0.1298], ["N", 1.0, 0.3333, 0.1298], ["Ga", 0.1667, 0.6667, 0.1733], ["Ga", 0.3333, 1.0, 0.1733], ["Ga", 0.1667, 0.1667, 0.1733], ["Ga", 0.3333, 0.5, 0.1733], ["Ga", 0.5, 0.8333, 0.1733], ["Ga", 0.5, 0.3333, 0.1733], ["Ga", 0.6667, 0.6667, 0.1733], ["Ga", 0.8333, 1.0, 0.1733], ["Ga", 0.6667, 0.1667, 0.1733], ["Ga", 0.8333, 0.5, 0.1733], ["Ga", 0.0, 0.8333, 0.1733], ["Ga", 1.0, 0.3333, 0.1733], ["N", 0.0, 0.5, 0.1875], ["N", 0.1667, 0.8333, 0.1875], ["N", 0.0, 0.0, 0.1875], ["N", 0.1667, 0.3333, 0.1875], ["N", 0.3333, 0.6667, 0.1875], ["N", 0.3333, 0.1667, 0.1875], ["N", 0.5, 0.5, 0.1875], ["N", 0.6667, 0.8333, 0.1875], ["N", 0.5, 0.0, 0.1875], ["N", 0.6667, 0.3333, 0.1875], ["N", 0.8333, 0.6667, 0.1875], ["N", 0.8333, 0.1667, 0.1875], ["Ga", 0.0, 0.5, 0.2311], ["Ga", 0.1667, 0.8333, 0.2311], ["Ga", 0.0, 0.0, 0.2311], ["Ga", 0.1667, 0.3333, 0.2311], ["Ga", 0.3333, 0.6667, 0.2311], ["Ga", 0.3333, 0.1667, 0.2311], ["Ga", 0.5, 0.5, 0.2311], ["Ga", 0.6667, 0.8333, 0.2311], ["Ga", 0.5, 0.0, 0.2311], ["Ga", 0.6667, 0.3333, 0.2311], ["Ga", 0.8333, 0.6667, 0.2311], ["Ga", 0.8333, 0.1667, 0.2311], ["N", 0.1667, 0.6667, 0.2453], ["N", 0.3333, 1.0, 0.2453], ["N", 0.1667, 0.1667, 0.2453], ["N", 0.3333, 0.5, 0.2453], ["N", 0.5, 0.8333, 0.2453], ["N", 0.5, 0.3333, 0.2453], ["N", 0.6667, 0.6667, 0.2453], ["N", 0.8333, 1.0, 0.2453], ["N", 0.6667, 0.1667, 0.2453], ["N", 0.8333, 0.5, 0.2453], ["N", 0.0, 0.8333, 0.2453], ["N", 1.0, 0.3333, 0.2453], ["H", 0.3333, 1.0, 0.268], ["H", 0.1667, 0.1667, 0.268], ["H", 0.3333, 0.5, 0.268], ["H", 0.5, 0.8333, 0.268], ["H", 0.6667, 0.6667, 0.268], ["H", 0.6667, 0.1667, 0.268], ["H", 0.8333, 0.5, 0.268], ["H", 0.0, 0.8333, 0.268], ["H", 1.0, 0.3333, 0.268], ["O", 0.3255, 0.6336, 0.6642], ["O", 0.3258, 0.9778, 0.7901], ["O", 0.5726, 0.1586, 0.7902], ["O", 0.988, 0.5557, 0.6632], ["O", 0.0227, 0.929, 0.8442], ["Ti", 0.6771, 0.6836, 0.6896], ["O", 0.2126, 0.8318, 0.9054], ["O", 0.6957, 0.5131, 0.7055], ["O", 0.8469, 0.2587, 0.9015], ["O", 0.3546, 0.4131, 0.9092], ["O", 0.8309, 0.7907, 0.7152], ["O", 0.3348, 0.3539, 0.7145], ["O", 0.1969, 0.6052, 0.7694], ["O", 0.756, 0.5187, 0.8597], ["O", 0.1761, 0.0086, 0.7105], ["O", 0.911, 0.4137, 0.715], ["Zr", 0.4813, 0.9663, 0.8164], ["Zr", 0.5309, 0.4104, 0.7343], ["Zr", 0.7667, 0.0844, 0.8789], ["O", 0.2373, 0.5262, 0.7204], ["O", 0.3609, 0.6737, 0.9588], ["O", 0.2228, 0.4559, 0.8098], ["O", 0.0128, 0.982, 0.9579], ["Zr", 0.5175, 0.6726, 0.8261], ["O", 0.712, 0.3412, 0.6619], ["Zr", 0.1533, 0.8967, 0.8186], ["O", 0.7906, 0.4182, 0.8089], ["O", 0.9528, 0.318, 0.8158], ["Ti", 0.0689, 0.093, 0.8814], ["O", 0.4848, 0.5198, 0.8524], ["Ti", 0.4789, 0.3415, 0.9416], ["O", 0.3386, 0.167, 0.6672], ["O", 0.0933, 0.2993, 0.7667], ["O", 0.2006, 0.2549, 0.8548], ["O", 0.0007, 0.9257, 0.9055], ["O", 0.6481, 0.9409, 0.7249], ["O", 0.5451, 0.9783, 0.8912], ["Ti", 0.6456, 0.003, 0.6851], ["O", 0.6872, 0.8304, 0.9596], ["O", 0.6811, 0.5231, 0.765], ["O", 0.8414, 0.7027, 0.9576], ["Zr", 0.8613, 0.6904, 0.7556], ["O", 0.7876, 0.1844, 0.7643], ["Ti", 0.6756, 0.4836, 0.8247], ["Zr", 0.3593, 0.0104, 0.6908], ["O", 0.5105, 0.5354, 0.6663], ["O", 0.9798, 0.8194, 0.7891], ["O", 0.677, 0.1147, 0.836], ["O", 0.9962, 0.1294, 0.7199], ["Zr", 0.0942, 0.2389, 0.8172], ["O", 0.4771, 0.2128, 0.744], ["O", 0.8741, 0.1844, 0.9593], ["Zr", 0.0105, 0.846, 0.6881], ["Zr", 0.2887, 0.4795, 0.7645], ["Zr", 0.0564, 0.5324, 0.8031], ["O", 0.4105, 0.7087, 0.9044], ["O", 0.3678, 0.9191, 0.7275], ["Zr", 0.0862, 0.6429, 0.932], ["O", 0.1703, 0.3707, 0.9574], ["O", 0.3364, 0.9591, 0.8464], ["O", 0.5897, 0.1219, 0.7033], ["Ti", 0.3015, 0.5166, 0.9328], ["O", 0.9877, 0.4763, 0.9593], ["O", 0.755, 0.8198, 0.7685], ["O", 0.6778, 0.8647, 0.8344], ["O", 0.6247, 0.3489, 0.9596], ["O", 0.5402, 0.9043, 0.7772], ["O", 0.7087, 0.6616, 0.8163], ["O", 0.9606, 0.57, 0.7673], ["O", 0.6623, 0.8263, 0.6677], ["Zr", 0.5507, 0.0577, 0.7471], ["O", 0.0039, 0.7023, 0.7186], ["Ti", 0.5978, 0.7913, 0.7537], ["O", 0.9344, 0.0633, 0.7916], ["O", 0.0269, 0.0167, 0.6644], ["Ti", 0.8375, 0.8362, 0.9348], ["Ti", 0.764, 0.2422, 0.8048], ["O", 0.3974, 0.3732, 0.772], ["Zr", 0.8556, 0.8852, 0.8177], ["O", 0.9216, 0.5838, 0.9083], ["Ti", 0.3391, 0.512, 0.6875], ["Zr", 0.3572, 0.8291, 0.8789], ["Zr", 0.0792, 0.5775, 0.731], ["Ti", 0.7475, 0.5432, 0.8992], ["O", 0.1073, 0.6961, 0.8267], ["O", 0.8315, 0.6932, 0.6631], ["O", 0.4735, 0.6458, 0.7806], ["Zr", 0.1749, 0.9855, 0.9311], ["O", 0.1515, 0.82, 0.9595], ["O", 0.5646, 0.3737, 0.903], ["O", 0.7517, 0.9467, 0.9093], ["O", 0.5154, 0.9805, 0.9576], ["O", 0.7918, 0.1183, 0.6641], ["O", 0.1842, 0.8586, 0.6654], ["Ti", 0.9806, 0.3035, 0.932], ["Zr", 0.5566, 0.8646, 0.932], ["O", 0.147, 0.5091, 0.914], ["O", 0.2036, 0.1273, 0.8037], ["Zr", 0.3975, 0.2019, 0.7898], ["O", 0.3294, 0.1645, 0.9563], ["O", 0.2019, 0.3463, 0.6656], ["Zr", 0.1692, 0.179, 0.6949], ["O", 0.4064, 0.7702, 0.8374], ["O", 0.9308, 0.0965, 0.8517], ["O", 0.0367, 0.1917, 0.9076], ["O", 0.7387, 0.6961, 0.9047], ["O", 0.5377, 0.6378, 0.7214], ["Ti", 0.9333, 0.1479, 0.7556], ["O", 0.4693, 0.4838, 0.96], ["Zr", 0.3932, 0.3354, 0.8735], ["O", 0.2543, 0.1266, 0.8952], ["O", 0.5013, 0.3153, 0.8274], ["O", 0.4804, 0.9555, 0.6619], ["Ti", 0.8306, 0.47, 0.6864]]}, "structure_after_r2scan": {"lattice_angstrom": [[9.567, 5.524, 0.0], [-9.567, 5.524, 0.0], [0.0, 0.0, 44.959]], "sites_fractional": [["Ga", 0.0015, 0.5088, 0.625], ["Ga", 0.1713, 0.8371, 0.6242], ["Ga", 0.0043, 0.0069, 0.6234], ["Ga", 0.1719, 0.3405, 0.6245], ["Ga", 0.3367, 0.6698, 0.6236], ["Ga", 0.3367, 0.1728, 0.6258], ["Ga", 0.5033, 0.5058, 0.6253], ["Ga", 0.6694, 0.8357, 0.6246], ["Ga", 0.5003, 0.9987, 0.6211], ["Ga", 0.6706, 0.3379, 0.6236], ["Ga", 0.8351, 0.6691, 0.6228], ["Ga", 0.8323, 0.1676, 0.6247], ["N", 0.1709, 0.6713, 0.61], ["N", 0.3355, 0.0057, 0.6098], ["N", 0.1713, 0.1735, 0.6101], ["N", 0.3371, 0.5032, 0.6095], ["N", 0.5037, 0.8331, 0.6089], ["N", 0.5025, 0.3386, 0.611], ["N", 0.6688, 0.6701, 0.6098], ["N", 0.8355, 0.0025, 0.61], ["N", 0.6673, 0.1692, 0.6096], ["N", 0.8353, 0.5042, 0.6086], ["N", 0.0037, 0.8376, 0.6102], ["N", 0.0012, 0.3378, 0.6121], ["Ga", 0.1672, 0.6673, 0.5665], ["Ga", 0.3331, 0.0011, 0.5664], ["Ga", 0.1679, 0.1679, 0.5666], ["Ga", 0.3341, 0.5002, 0.5664], ["Ga", 0.5006, 0.8325, 0.5659], ["Ga", 0.5001, 0.3342, 0.5671], ["Ga", 0.6665, 0.6669, 0.5665], ["Ga", 0.8333, 1.0, 0.5665], ["Ga", 0.6671, 0.1675, 0.5662], ["Ga", 0.8337, 0.5006, 0.5659], ["Ga", 0.0006, 0.8338, 0.5665], ["Ga", 0.0003, 0.3341, 0.5673], ["N", 0.0, 0.5, 0.5521], ["N", 0.1667, 0.8333, 0.5521], ["N", 0.0, 0.0, 0.5521], ["N", 0.1667, 0.3333, 0.5521], ["N", 0.3333, 0.6667, 0.5521], ["N", 0.3333, 0.1667, 0.5521], ["N", 0.5, 0.5, 0.5521], ["N", 0.6667, 0.8333, 0.5521], ["N", 0.5, 0.0, 0.5521], ["N", 0.6667, 0.3333, 0.5521], ["N", 0.8333, 0.6667, 0.5521], ["N", 0.8333, 0.1667, 0.5521], ["Ga", 0.0, 0.5, 0.5085], ["Ga", 0.1667, 0.8333, 0.5085], ["Ga", 0.0, 0.0, 0.5085], ["Ga", 0.1667, 0.3333, 0.5085], ["Ga", 0.3333, 0.6667, 0.5085], ["Ga", 0.3333, 0.1667, 0.5085], ["Ga", 0.5, 0.5, 0.5085], ["Ga", 0.6667, 0.8333, 0.5085], ["Ga", 0.5, 0.0, 0.5085], ["Ga", 0.6667, 0.3333, 0.5085], ["Ga", 0.8333, 0.6667, 0.5085], ["Ga", 0.8333, 0.1667, 0.5085], ["N", 0.1667, 0.6667, 0.4943], ["N", 0.3333, 1.0, 0.4943], ["N", 0.1667, 0.1667, 0.4943], ["N", 0.3333, 0.5, 0.4943], ["N", 0.5, 0.8333, 0.4943], ["N", 0.5, 0.3333, 0.4943], ["N", 0.6667, 0.6667, 0.4943], ["N", 0.8333, 1.0, 0.4943], ["N", 0.6667, 0.1667, 0.4943], ["N", 0.8333, 0.5, 0.4943], ["N", 0.0, 0.8333, 0.4943], ["N", 1.0, 0.3333, 0.4943], ["Ga", 0.1667, 0.6667, 0.4508], ["Ga", 0.3333, 1.0, 0.4508], ["Ga", 0.1667, 0.1667, 0.4508], ["Ga", 0.3333, 0.5, 0.4508], ["Ga", 0.5, 0.8333, 0.4508], ["Ga", 0.5, 0.3333, 0.4508], ["Ga", 0.6667, 0.6667, 0.4508], ["Ga", 0.8333, 1.0, 0.4508], ["Ga", 0.6667, 0.1667, 0.4508], ["Ga", 0.8333, 0.5, 0.4508], ["Ga", 0.0, 0.8333, 0.4508], ["Ga", 1.0, 0.3333, 0.4508], ["N", 0.0, 0.5, 0.4365], ["N", 0.1667, 0.8333, 0.4365], ["N", 0.0, 0.0, 0.4365], ["N", 0.1667, 0.3333, 0.4365], ["N", 0.3333, 0.6667, 0.4365], ["N", 0.3333, 0.1667, 0.4365], ["N", 0.5, 0.5, 0.4365], ["N", 0.6667, 0.8333, 0.4365], ["N", 0.5, 0.0, 0.4365], ["N", 0.6667, 0.3333, 0.4365], ["N", 0.8333, 0.6667, 0.4365], ["N", 0.8333, 0.1667, 0.4365], ["Ga", 0.0, 0.5, 0.393], ["Ga", 0.1667, 0.8333, 0.393], ["Ga", 0.0, 0.0, 0.393], ["Ga", 0.1667, 0.3333, 0.393], ["Ga", 0.3333, 0.6667, 0.393], ["Ga", 0.3333, 0.1667, 0.393], ["Ga", 0.5, 0.5, 0.393], ["Ga", 0.6667, 0.8333, 0.393], ["Ga", 0.5, 0.0, 0.393], ["Ga", 0.6667, 0.3333, 0.393], ["Ga", 0.8333, 0.6667, 0.393], ["Ga", 0.8333, 0.1667, 0.393], ["N", 0.1667, 0.6667, 0.3788], ["N", 0.3333, 1.0, 0.3788], ["N", 0.1667, 0.1667, 0.3788], ["N", 0.3333, 0.5, 0.3788], ["N", 0.5, 0.8333, 0.3788], ["N", 0.5, 0.3333, 0.3788], ["N", 0.6667, 0.6667, 0.3788], ["N", 0.8333, 1.0, 0.3788], ["N", 0.6667, 0.1667, 0.3788], ["N", 0.8333, 0.5, 0.3788], ["N", 0.0, 0.8333, 0.3788], ["N", 1.0, 0.3333, 0.3788], ["H", 0.3333, 1.0, 0.3561], ["H", 0.1667, 0.1667, 0.3561], ["H", 0.3333, 0.5, 0.3561], ["H", 0.5, 0.8333, 0.3561], ["H", 0.6667, 0.6667, 0.3561], ["H", 0.6667, 0.1667, 0.3561], ["H", 0.8333, 0.5, 0.3561], ["H", 0.0, 0.8333, 0.3561], ["H", 1.0, 0.3333, 0.3561], ["Ga", 0.9947, 0.4947, 0.0021], ["Ga", 0.1621, 0.8276, 0.0003], ["Ga", 0.9975, 0.9963, 0.999], ["Ga", 0.162, 0.3356, 0.9981], ["Ga", 0.3346, 0.6635, 0.0005], ["Ga", 0.3279, 0.1603, 0.0001], ["Ga", 0.4962, 0.494, 0.0008], ["Ga", 0.665, 0.8278, 0.0013], ["Ga", 0.4994, 0.9953, 0.9985], ["Ga", 0.6634, 0.3297, 0.0004], ["Ga", 0.8332, 0.6666, 0.998], ["Ga", 0.833, 0.1654, 0.9999], ["N", 0.1665, 0.6633, 0.0141], ["N", 0.3316, 0.9953, 0.0133], ["N", 0.1634, 0.1671, 0.0125], ["N", 0.3307, 0.4956, 0.0144], ["N", 0.4998, 0.8304, 0.0148], ["N", 0.4944, 0.3258, 0.0149], ["N", 0.6651, 0.6605, 0.014], ["N", 0.832, 0.9973, 0.0137], ["N", 0.6647, 0.163, 0.0136], ["N", 0.8276, 0.499, 0.0143], ["N", 0.9975, 0.8308, 0.0146], ["N", 0.9975, 0.3304, 0.0153], ["Ga", 0.1671, 0.6666, 0.0576], ["Ga", 0.3336, 0.9995, 0.0572], ["Ga", 0.1661, 0.1673, 0.0568], ["Ga", 0.3326, 0.499, 0.0576], ["Ga", 0.5, 0.8332, 0.0578], ["Ga", 0.4992, 0.3322, 0.0579], ["Ga", 0.667, 0.6656, 0.0575], ["Ga", 0.8336, 0.0, 0.0574], ["Ga", 0.6664, 0.166, 0.0572], ["Ga", 0.832, 0.5005, 0.0576], ["Ga", 0.9992, 0.8328, 0.0575], ["Ga", 0.0001, 0.3328, 0.058], ["N", 0.0, 0.5, 0.072], ["N", 0.1667, 0.8333, 0.072], ["N", 0.0, 0.0, 0.072], ["N", 0.1667, 0.3333, 0.072], ["N", 0.3333, 0.6667, 0.072], ["N", 0.3333, 0.1667, 0.072], ["N", 0.5, 0.5, 0.072], ["N", 0.6667, 0.8333, 0.072], ["N", 0.5, 0.0, 0.072], ["N", 0.6667, 0.3333, 0.072], ["N", 0.8333, 0.6667, 0.072], ["N", 0.8333, 0.1667, 0.072], ["Ga", 0.0, 0.5, 0.1155], ["Ga", 0.1667, 0.8333, 0.1155], ["Ga", 0.0, 0.0, 0.1155], ["Ga", 0.1667, 0.3333, 0.1155], ["Ga", 0.3333, 0.6667, 0.1155], ["Ga", 0.3333, 0.1667, 0.1155], ["Ga", 0.5, 0.5, 0.1155], ["Ga", 0.6667, 0.8333, 0.1155], ["Ga", 0.5, 0.0, 0.1155], ["Ga", 0.6667, 0.3333, 0.1155], ["Ga", 0.8333, 0.6667, 0.1155], ["Ga", 0.8333, 0.1667, 0.1155], ["N", 0.1667, 0.6667, 0.1298], ["N", 0.3333, 1.0, 0.1298], ["N", 0.1667, 0.1667, 0.1298], ["N", 0.3333, 0.5, 0.1298], ["N", 0.5, 0.8333, 0.1298], ["N", 0.5, 0.3333, 0.1298], ["N", 0.6667, 0.6667, 0.1298], ["N", 0.8333, 1.0, 0.1298], ["N", 0.6667, 0.1667, 0.1298], ["N", 0.8333, 0.5, 0.1298], ["N", 0.0, 0.8333, 0.1298], ["N", 1.0, 0.3333, 0.1298], ["Ga", 0.1667, 0.6667, 0.1733], ["Ga", 0.3333, 1.0, 0.1733], ["Ga", 0.1667, 0.1667, 0.1733], ["Ga", 0.3333, 0.5, 0.1733], ["Ga", 0.5, 0.8333, 0.1733], ["Ga", 0.5, 0.3333, 0.1733], ["Ga", 0.6667, 0.6667, 0.1733], ["Ga", 0.8333, 1.0, 0.1733], ["Ga", 0.6667, 0.1667, 0.1733], ["Ga", 0.8333, 0.5, 0.1733], ["Ga", 0.0, 0.8333, 0.1733], ["Ga", 1.0, 0.3333, 0.1733], ["N", 0.0, 0.5, 0.1875], ["N", 0.1667, 0.8333, 0.1875], ["N", 0.0, 0.0, 0.1875], ["N", 0.1667, 0.3333, 0.1875], ["N", 0.3333, 0.6667, 0.1875], ["N", 0.3333, 0.1667, 0.1875], ["N", 0.5, 0.5, 0.1875], ["N", 0.6667, 0.8333, 0.1875], ["N", 0.5, 0.0, 0.1875], ["N", 0.6667, 0.3333, 0.1875], ["N", 0.8333, 0.6667, 0.1875], ["N", 0.8333, 0.1667, 0.1875], ["Ga", 0.0, 0.5, 0.2311], ["Ga", 0.1667, 0.8333, 0.2311], ["Ga", 0.0, 0.0, 0.2311], ["Ga", 0.1667, 0.3333, 0.2311], ["Ga", 0.3333, 0.6667, 0.2311], ["Ga", 0.3333, 0.1667, 0.2311], ["Ga", 0.5, 0.5, 0.2311], ["Ga", 0.6667, 0.8333, 0.2311], ["Ga", 0.5, 0.0, 0.2311], ["Ga", 0.6667, 0.3333, 0.2311], ["Ga", 0.8333, 0.6667, 0.2311], ["Ga", 0.8333, 0.1667, 0.2311], ["N", 0.1667, 0.6667, 0.2453], ["N", 0.3333, 1.0, 0.2453], ["N", 0.1667, 0.1667, 0.2453], ["N", 0.3333, 0.5, 0.2453], ["N", 0.5, 0.8333, 0.2453], ["N", 0.5, 0.3333, 0.2453], ["N", 0.6667, 0.6667, 0.2453], ["N", 0.8333, 1.0, 0.2453], ["N", 0.6667, 0.1667, 0.2453], ["N", 0.8333, 0.5, 0.2453], ["N", 0.0, 0.8333, 0.2453], ["N", 1.0, 0.3333, 0.2453], ["H", 0.3333, 1.0, 0.268], ["H", 0.1667, 0.1667, 0.268], ["H", 0.3333, 0.5, 0.268], ["H", 0.5, 0.8333, 0.268], ["H", 0.6667, 0.6667, 0.268], ["H", 0.6667, 0.1667, 0.268], ["H", 0.8333, 0.5, 0.268], ["H", 0.0, 0.8333, 0.268], ["H", 1.0, 0.3333, 0.268], ["O", 0.3316, 0.644, 0.6641], ["O", 0.3086, 0.9669, 0.7894], ["O", 0.5652, 0.14, 0.7913], ["O", 0.9876, 0.5494, 0.6639], ["O", 0.0066, 0.9273, 0.8443], ["Ti", 0.6748, 0.6915, 0.6893], ["O", 0.1661, 0.8103, 0.904], ["O", 0.703, 0.5344, 0.7114], ["O", 0.8018, 0.2478, 0.9037], ["O", 0.3022, 0.4075, 0.9101], ["O", 0.8308, 0.8059, 0.7141], ["O", 0.3297, 0.3624, 0.7162], ["O", 0.1474, 0.5467, 0.7718], ["O", 0.7415, 0.5212, 0.8529], ["O", 0.1774, 0.0156, 0.7104], ["O", 0.8977, 0.4241, 0.7166], ["Zr", 0.4803, 0.9435, 0.8178], ["Zr", 0.5259, 0.4062, 0.7354], ["Zr", 0.7364, 0.0698, 0.8826], ["O", 0.2349, 0.5387, 0.72], ["O", 0.3588, 0.6602, 0.9597], ["O", 0.257, 0.4389, 0.8091], ["O", 0.0002, 0.9807, 0.9581], ["Zr", 0.4598, 0.6301, 0.8241], ["O", 0.6976, 0.3607, 0.6638], ["Zr", 0.1356, 0.8959, 0.8169], ["O", 0.7867, 0.4051, 0.8065], ["O", 0.9541, 0.3168, 0.8162], ["Ti", 0.0206, 0.054, 0.8789], ["O", 0.449, 0.5053, 0.8564], ["Ti", 0.4828, 0.3143, 0.9432], ["O", 0.3377, 0.1721, 0.6673], ["O", 0.0875, 0.2788, 0.7665], ["O", 0.1491, 0.2336, 0.8564], ["O", 0.9647, 0.9018, 0.906], ["O", 0.6457, 0.9451, 0.7241], ["O", 0.5135, 0.9546, 0.892], ["Ti", 0.6463, 0.0118, 0.6847], ["O", 0.6675, 0.8091, 0.9603], ["O", 0.6727, 0.5201, 0.7694], ["O", 0.8501, 0.6938, 0.9561], ["Zr", 0.8456, 0.6949, 0.7541], ["O", 0.7835, 0.1753, 0.7648], ["Ti", 0.6643, 0.483, 0.8164], ["Zr", 0.3589, 0.0133, 0.6898], ["O", 0.5124, 0.5376, 0.6667], ["O", 0.9516, 0.8157, 0.7903], ["O", 0.6695, 0.1092, 0.8379], ["O", 0.9938, 0.1247, 0.7196], ["Zr", 0.0997, 0.239, 0.8143], ["O", 0.4822, 0.2131, 0.7442], ["O", 0.8551, 0.1814, 0.9595], ["Zr", 0.0114, 0.8533, 0.6889], ["Zr", 0.2765, 0.4612, 0.7609], ["Zr", 0.0117, 0.5278, 0.8042], ["O", 0.3622, 0.691, 0.9053], ["O", 0.3632, 0.9222, 0.7265], ["Zr", 0.0144, 0.6325, 0.9322], ["O", 0.1457, 0.3713, 0.9581], ["O", 0.3336, 0.9545, 0.8452], ["O", 0.586, 0.1257, 0.7026], ["Ti", 0.2528, 0.5176, 0.931], ["O", 0.9686, 0.4923, 0.9623], ["O", 0.7371, 0.8149, 0.768], ["O", 0.6164, 0.8521, 0.8241], ["O", 0.6243, 0.313, 0.9601], ["O", 0.5134, 0.8906, 0.7739], ["O", 0.6653, 0.6547, 0.8181], ["O", 0.9545, 0.5956, 0.768], ["O", 0.6674, 0.8327, 0.6668], ["Zr", 0.5475, 0.0554, 0.7465], ["O", 0.0022, 0.7098, 0.7185], ["Ti", 0.5797, 0.7876, 0.7523], ["O", 0.9203, 0.0568, 0.7932], ["O", 0.0262, 0.0221, 0.6644], ["Ti", 0.8055, 0.8127, 0.9335], ["Ti", 0.759, 0.2267, 0.8058], ["O", 0.3893, 0.3591, 0.7703], ["Zr", 0.8157, 0.8744, 0.8183], ["O", 0.8464, 0.5329, 0.9075], ["Ti", 0.342, 0.5237, 0.6877], ["Zr", 0.3174, 0.8142, 0.8782], ["Zr", 0.0689, 0.577, 0.7322], ["Ti", 0.6972, 0.5212, 0.8915], ["O", 0.0861, 0.6961, 0.8278], ["O", 0.8315, 0.6822, 0.6646], ["O", 0.4517, 0.6338, 0.776], ["Zr", 0.1501, 0.9773, 0.9321], ["O", 0.1406, 0.8166, 0.9593], ["O", 0.5242, 0.3537, 0.9017], ["O", 0.7175, 0.9224, 0.9115], ["O", 0.5011, 0.9648, 0.9585], ["O", 0.7951, 0.1305, 0.6646], ["O", 0.1811, 0.8607, 0.6654], ["Ti", 0.9479, 0.2851, 0.9289], ["Zr", 0.5235, 0.8387, 0.9327], ["O", 0.0894, 0.4958, 0.9146], ["O", 0.1998, 0.1218, 0.8052], ["Zr", 0.3917, 0.186, 0.789], ["O", 0.3193, 0.1463, 0.957], ["O", 0.2039, 0.3542, 0.6659], ["Zr", 0.1667, 0.1838, 0.6942], ["O", 0.3632, 0.7373, 0.8385], ["O", 0.8591, 0.0255, 0.8543], ["O", 0.9742, 0.1606, 0.9042], ["O", 0.6984, 0.6731, 0.9065], ["O", 0.531, 0.6465, 0.7185], ["Ti", 0.9226, 0.1315, 0.7556], ["O", 0.4773, 0.4551, 0.9605], ["Zr", 0.3415, 0.325, 0.8777], ["O", 0.2131, 0.1108, 0.8958], ["O", 0.5022, 0.3237, 0.8219], ["O", 0.4807, 0.9572, 0.6616], ["Ti", 0.8298, 0.4905, 0.6861]]}, "definitions": "The barrier for holes is the channel's valence edge less the insulator's, and that for electrons is the insulator's conduction edge less the channel's. By our own rule, the glass's valence edge passes over one filled level for every 20 anions, which in oxides usually puts it 0.2 to 0.7 eV under the highest, and with nitrogen can put it further. Its conduction edge passes over up to as many empty levels that are spread over fewer than ten atoms.", "run_times": ["r²SCAN and HSE06 on the channel's crystal (4 atoms): 11 s on 16 vCPUs (Intel Xeon).", "melt, quench and vibrations of the glass with PET-MAD, 6 runs (105 atoms): 2,204 to 2,506 s each on 4 vCPUs (AMD EPYC).", "r²SCAN relaxation of the glass in the DFT code, 6 runs (105 atoms): 229 to 558 s each on 16 vCPUs (AMD EPYC).", "levels of the glass in the DFT code, once with HSE06 and twice with dielectric-dependent PBE0, 6 runs (105 atoms): 241 to 384 s each on 16 vCPUs (AMD EPYC).", "melt and quench of the insulator on the channel with PET-MAD, 10 runs (282 atoms): 758 to 1,678 s each on 16 vCPUs (AMD EPYC, Intel Xeon).", "r²SCAN relaxation of the stack in the DFT code, 10 runs (372 atoms): 337 to 527 s each on 16 vCPUs (AMD EPYC, Intel Xeon)."]}